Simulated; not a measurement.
{"formula": "BaCo(PO4)2", "space_group": "R-3", "property": "band gap and magnetic moments under pressure", "method": {"name": "r²SCAN+U (U = 2.3 eV on Co), from cells of slightly less and more volume with the shape and atoms relaxed, at 0 K", "program": "dft", "known_error": "In our tests of r²SCAN on nine mostly stiff crystals without moments, the gap's dE/d ln V was on average 1.0 eV from the measured one and its dE/dP 7 meV per GPa, though a soft crystal's error per GPa can be many times that, and those tests say nothing of a magnet's slopes."}, "notes": ["The remaining notes are on the crystal's structure and ground state.", "In our tests on oxides, the gap in r²SCAN with a U missed measured ones by 0.5 eV on average, and was about as often too wide as too narrow.", "r²SCAN+U can choose the wrong magnetic order, or give one to a crystal that really has none."], "caution": "Some of these results are doubtful; see the notes after them.", "structure": {"cell": {"a": 4.715, "c": 22.67}, "sites": [["Ba", "3a", 0, 0, 0], ["Co", "3b", 0, 0, 0.5], ["P", "6c", 0, 0, 0.2346], ["O", "6c", 0, 0, 0.3018], ["O", "18f", 0.0042, 0.3696, 0.8817]], "relaxed_in": "r²SCAN+U (U = 2.3 eV on Co)", "starting_structure": "a calculated one from the Alexandria database"}, "values": {"gap_slope_with_pressure_meV_per_GPa": -15.3, "gap_slope_with_log_volume_eV": 0.99, "least_direct_gap_slope_with_log_volume_eV": 0.92, "log_moment_slope_with_log_volume": 0.96, "hydrostatic_bulk_modulus_GPa": 65.0}, "ground_state": {"method": "r²SCAN+U", "program": "dft", "energy_above_hull_meV_per_atom": 91, "band_gap_eV": 1.39, "magnetic_order": "antiferromagnetic"}, "notes_on_the_results": {"notes": ["With 2% less and more volume (steps of 0.02 in ln V), and the shape and atoms relaxed, in the same magnetic order, the pressure changes by +1.35 and −1.24 GPa, which is a bulk modulus of 65.0 GPa. Each 1% of volume changes a by 0.17% and c by 0.66%.", "The r²SCAN+U gap changes by −20 meV when squeezed and by +20 meV when stretched, so dE/d ln V is 0.99 eV and dE/dP is −15.3 meV per GPa.", "The least direct gap changes by −18 meV when squeezed and by +18 meV when stretched, so its dE/d ln V is 0.92 eV and its dE/dP is −14.1 meV per GPa.", "The integral of the spin density's size, which is 0.12 μB per atom, changes by −1.83% when squeezed and by +1.99% when stretched, so d ln m/d ln V is 0.96.", "A slope of under 1 eV in the volume is within the method's error, so even its sign is unsure."]}, "run_times": {"this_property": ["r²SCAN+U relaxation in a fixed cell, 9 runs (24 atoms, 128 k-points, spin-polarised): from 29 s (2 steps) to 69 s (5 steps) on 16 vCPUs (AMD EPYC), summing to 7.9 min.", "r²SCAN+U single point with band energies, 3 runs (24 atoms, 128 k-points, bands at 84 k-points, spin-polarised): 41 to 45 s each on 16 vCPUs (AMD EPYC), summing to 2.1 min.", "Together these used 2.7 vCPU-hours."]}}